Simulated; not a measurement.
{"formula": "WOBr4", "space_group": "I4/m", "property": "refractive index and optical absorption", "method": {"name": "r²SCAN+rVV10 by independent particles, moved to HSE06's gap, without excitons, local fields, phonons or spin–orbit coupling", "program": "dft", "known_error": "In our tests on 54 crystals with direct gaps over 1.2 eV, it missed the refractive index measured below the gap by 3% on average, while Abbe numbers were about a quarter too high, and absorption near the edge was often only half the measured."}, "notes": ["Local fields would lower the index and the absorption most for light polarised perpendicular to its chains. If p, d or f levels of W form a band edge, spin–orbit coupling mixes them, which can shrink the spread between polarisations.", "The onsets share the error of HSE06's gap. We have no test on such crystals, and in our tests on other compounds of early transition metals HSE06 was usually wider than the measured gap, mostly an edge of absorption, by 0.4 to 1.0 eV.", "The remaining notes are on the crystal's structure and ground state.", "The gap of a halide in r²SCAN+rVV10 is typically 25 to 35% too narrow, by our tests.", "With spin–orbit coupling a gap in r²SCAN+rVV10 is usually too narrow, so it needn't be nearer the real one than the gap without."], "caution": "Some of these results are doubtful; see the notes after them.", "structure": {"cell": {"a": 9.1, "c": 3.759}, "sites": [["W", "2a", 0, 0, 0], ["O", "2b", 0, 0, 0.5], ["Br", "8h", 0.0717, 0.2608, 0]], "relaxed_in": "r²SCAN+rVV10", "starting_structure": "a calculated one from the Alexandria database"}, "values": {"refractive_index_at_long_wavelengths": 2.83, "electronic_permittivity": 8.01, "refractive_index_at_589_nm": 4.22, "refractive_index_at_589_nm_by_polarisation": {"across c": 4.58, "along c": 3.45}, "birefringence_at_long_wavelengths": 0.281, "birefringence_at_589_nm": 1.131, "abbe_number": null, "onset_of_direct_absorption_at_1_per_μm_eV": 1.72, "onset_above_band_gap_eV": 0.01, "onset_of_direct_absorption_at_10_per_μm_eV": 1.94, "direct_absorption_at_589_nm_per_μm": 26, "efficiency_of_an_ideal_solar_cell_0.5_μm_thick_by_direct_absorption_percent": 28.3}, "ground_state": {"method": "r²SCAN+rVV10", "program": "dft", "energy_above_hull_meV_per_atom": 6, "magnetic_order": "none"}, "notes_on_the_results": {"notes": ["Every transition is moved up by 0.51 eV, which makes the least direct gap 1.72 eV, as in HSE06. That is also its band gap.", "The transition across r²SCAN+rVV10's least direct gap, at Γ, is allowed: its Kane energy 2|p|²/m is 1.65 eV, as a mean over polarisations (2.5 across c and 0.00 along c). That is summed over the 2 transitions within about 0.03 eV of the lowest.", "Some polarisation reaches 1 per μm at 1.72 eV, and at 2.00 eV all of them do, a spread of 0.28 eV. By axis, it is first reached at 1.72 eV across c and 2.00 eV along c.", "Up to 9 eV, the mean ε₂, smoothed by 0.1 eV, has peaks of 14 at 2.4 eV, 4.1 at 5.6 eV, 3.3 at 6.3 eV and 4.0 at 7.2 eV.", "Light of 589 nm lies above the direct gap, so the index there is the real part of a complex one, which we haven't tested and which can change fast with the wavelength. The mean index doesn't rise from 656 nm to 486, where it is 3.97 and 3.26, so it has no Abbe number.", "Sunlight (AM1.5G) offers 22.0 mA/cm² above the band gap of 1.72 eV, of which a film 500 nm thick on a mirror, with no reflection at its front, absorbs 21.7. With only the radiative loss of a perfect absorber with that gap, a film's efficiency would be 28.3%.", "Spin–orbit coupling, which is left out, narrows the least direct gap by 0.30 eV, and may move the onsets by as much. A solar cell's efficiency could be far from this one.", "The remaining notes are on the crystal's structure and ground state.", "The crystal lies 6 meV per atom above another structure of this formula, one from the Materials Project in space group I4."]}, "run_times": {"this_property": ["HSE06 single point with band energies (6 atoms, 162 k-points, bands at 3 k-points): 18 s on 16 vCPUs (Intel Xeon).", "r²SCAN+rVV10 single point with independent-particle optics (6 atoms, 160 k-points, 80-point k-mesh for the optics, 58 bands, k·p interpolation between the k-points): 29 s on 4 vCPUs (Intel Xeon).", "r²SCAN+rVV10 single point with independent-particle optics (6 atoms, 160 k-points, 1 k-point for the optics, 15 empty bands): 21 s on 4 vCPUs (Intel Xeon).", "Together these used 8.1 vCPU-minutes."]}}